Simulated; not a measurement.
{"formula": "CuFeV2O7", "space_group": "C2", "property": "effective masses", "method": {"name": "r²SCAN+U without spin–orbit coupling or phonons, as the bare bands' conductivity masses, averaged over each edge's carriers at 300 K", "program": "The DFT code and BoltzTraP2 26.3.1"}, "notes": ["A carrier's mass is the harmonic mean over directions.", "The distance to the next band is the least at one k-point, among the states within 0.1 eV of the edge.", "The moments are held in their order, which a real crystal may have lost at 300 K. Another order, even of nearly the same energy, can halve or double a heavy mass.", "Values are capped at 50 mₑ. A heavier mass is only rough, and the interpolation's noise can make it far too light.", "These masses can depend strongly on the U, and with the same U two codes differed by a quarter in one of our tests. Real carriers in such a crystal may hop as small polarons, which are left out.", "The remaining notes are on the crystal's structure and ground state.", "r²SCAN binds monovalent Cu in oxides too weakly against divalent Cu and the metal, by about 0.1 eV for each Cu atom in our test against measurement. So it makes Cu₂O unstable against CuO and Cu, though the real one is stable.", "In our tests on oxides, the gap in r²SCAN with a U missed measured ones by 0.5 eV on average, and was about as often too wide as too narrow.", "r²SCAN+U can choose the wrong magnetic order, or give one to a crystal that really has none."], "caution": "Some of these results are doubtful; see the notes after them.", "values": {"electron_mass_mₑ": 8.5, "electron_masses_by_direction_mₑ": {"at 24° from [101]": 4.9, "along b": 12, "at 5° from [10−1]": 15}, "electron_density_of_states_mass_mₑ": 9.4, "effective_density_of_conduction_states_at_300_K_per_cm3": 7.2e+20, "distance_to_the_next_conduction_band_of_its_spin_eV": 0.01, "hole_mass_mₑ": 19, "hole_masses_by_direction_mₑ": {"at 24° from the normal to the ab plane": 13, "along b": 14, "at 7° from [10−1]": "over 50"}, "hole_density_of_states_mass_mₑ": 14, "effective_density_of_valence_states_at_300_K_per_cm3": 1.4e+21, "distance_to_the_next_valence_band_of_its_spin_eV": 0.06}, "structure": {"cell": {"a": 6.806, "b": 8.171, "c": 4.951, "beta": 105.97}, "sites": [["Cu", "2a", 0, 0, 0], ["Fe", "2a", 0, 0.3726, 0], ["V", "4c", 0.2161, 0.7196, 0.4058], ["O", "2b", 0, 0.7921, 0.5], ["O", "4c", 0.0966, 0.1917, 0.2797], ["O", "4c", 0.158, 0.5353, 0.2584], ["O", "4c", 0.2493, 0.8609, 0.1612]], "relaxed_in": "r²SCAN+U (U = 2.5 eV on Fe and 1 eV on V)", "starting_structure": "a calculated one from the Open Quantum Materials Database"}, "ground_state": {"method": "r²SCAN+U", "program": "dft", "energy_above_hull_meV_per_atom": 12, "magnetic_order": "antiferromagnetic"}, "notes_on_the_results": {"notes": ["Holes: 12.7 mₑ at 24° from the normal to the ab plane, 14.5 along b and 99 at 7° from [10−1], with a harmonic mean of 19.1. Their density-of-states mass, with all bands and valleys, is 14.3 mₑ. At the edge's own wavevector, the next band of its spin lies 0.21 eV lower. Among the states within 0.1 eV of the edge, that vertical distance falls to about 0.06 eV.", "The gap of these bands, 0.56 eV, is well under HSE06's, 1.37, but HSE06 can overstate the gaps of such compounds, so either may be the nearer.", "The real crystal may be a metal, without these band edges.", "The magnetic cell is twice as large as the crystal's primitive cell. That folds the bands, so the next band can be the same one, brought from another wavevector."], "on_the_method": {"known_error": "We have no test on magnets or on bands as narrow as its electrons' and holes', whose masses depend strongly on the functional and the U, and whose real carriers often hop as small polarons."}}, "run_times": {"this_property": ["r²SCAN+U single point with band energies, 6 runs (22 atoms, 144 k-points, spin-polarised): from 22 s (bands at 2 k-points) to 2.0 min (bands at 320 k-points) on 16 vCPUs (AMD EPYC), summing to 7.0 min.", "BoltzTraP2, band interpolation and Boltzmann transport (22 atoms, 14 bands, 326 irreducible k-points): 10 s on 4 vCPUs (AMD EPYC).", "Together these used 1.9 vCPU-hours."]}}